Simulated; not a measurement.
{"formula": "Ca3Au7Si4", "space_group": "C2/m", "property": "orbital make-up of the electronic states", "method": {"name": "r²SCAN, with Löwdin's projections of the states", "program": "our DFT code", "known_error": "In our tests on 61 crystals, our DFT code and VASP agreed within 0.05 eV on a centre and 1 point on a share nine times in ten, but another choice of orbitals often changes a share by 10 to 60% of itself, and typically moves a centre by 0.1 eV, or by 0.3 for an early metal's d and 0.7 for a metal's p."}, "notes": ["Our DFT code projects the states on free atoms' orbitals, made orthogonal by Löwdin's method, and our own script averages over energy, so counts and shares are approximate.", "A shell's centre is the mean energy of the middle 80% of its filled states, over all its element's atoms, and its marks are the means around their 10% and 90% points. Its count includes its share of the bonds, so a formally empty shell has one too.", "Energies are from the Fermi level, and states are counted down to −12 eV, or −17 for Si 3p. A shell may have gaps between its marks, so its centre is a mean and needn't be a level. Weight in a distant band can pull a mark far out, and the centre too.", "Densities of states are of both spins, and are converged to about 5%, except beside narrow peaks and in dips. Those at the Fermi level are averaged over about 0.1 eV, so beside a steep edge they take in its tail.", "The rest of the states lies in shells that aren't named, such as most elements' outer s, or in no orbital, as between the atoms. Most metals' empty p shells aren't projected on, so their neighbours' counts and shares take in part of that weight.", "The empty d shell of Ca is projected on for the shares, and not for the counts.", "The d shell of Ca is wide enough to take in part of the neighbours' states, so its weight at the Fermi level can be too high.", "These states are calculated without spin–orbit coupling, which would split Au 5d."], "caution": "The crystal's structure or ground state is in some doubt; see the notes after the results.", "structure": {"cell": {"a": 16, "b": 4.306, "c": 9.52, "beta": 125.3}, "sites": [["Ca", "2a", 0, 0, 0], ["Ca", "4i", 0.3243, 0, 0.3321], ["Au", "2c", 0, 0, 0.5], ["Au", "4i", 0.1498, 0, 0.3962], ["Au", "4i", 0.3026, 0, 0.9476], ["Au", "4i", 0.4996, 0, 0.7482], ["Si", "4i", 0.1119, 0, 0.8238], ["Si", "4i", 0.3236, 0, 0.7027]], "relaxed_in": "r²SCAN", "starting_structure": "a calculated one from the Alexandria database"}, "values": {"filled_shells": {"Au 5d": {"electrons_per_atom": 9.7, "centre_eV": -5.18, "lower_mark_eV": -6.6, "upper_mark_eV": -3.5}, "Si 3p": {"electrons_per_atom": 3.4, "centre_eV": -3.5, "lower_mark_eV": -6.9, "upper_mark_eV": -0.5}}, "states_at_the_fermi_level_per_eV_per_atom": 0.31, "mean_states_per_eV_per_atom_in_ranges_from_the_fermi_level": {"−1.5 to 0 eV": 0.39, "−0.3 to 0 eV": 0.37, "0 to 0.3 eV": 0.3, "0 to 1.5 eV": 0.28}, "shares_at_the_fermi_level_percent": {"Si 3p": 41, "Ca 3d": 19, "Au 5d": 16, "the rest": 25}, "states_at_the_fermi_level_per_eV_per_atom_of_its_element": {"Ca 3d": 0.27, "Au 5d": 0.096, "Si 3p": 0.43}}, "ground_state": {"method": "r²SCAN", "program": "our DFT code", "energy_above_hull_meV_per_atom": 41, "magnetic_order": "none"}, "notes_on_the_results": {"notes": ["Within 1.5 eV of the Fermi level the density of states, per eV and atom and averaged over about 0.1 eV, is highest (0.43) at −0.65 eV. Within 1.5 eV of the Fermi level it is lowest (0.23) at +1.45 eV.", "The remaining notes are on the crystal's structure and ground state.", "Another structure of this formula, one built by analogy with a form of Ca₃Au₇Ge₄, in space group Imm2, lies 10 meV per atom below the crystal."]}, "run_times": {"this_property": ["Our DFT code, r²SCAN single point with density of states, 2 runs (14 atoms, 9×9×9 k-mesh, 17×17×17 k-mesh for the density of states): 13 to 16 min each on 16 vCPUs (Intel Xeon).", "Of these, the runs added for the analysis of the shells (methods run: r²SCAN) used 4.2 vCPU-hours.", "Of these, the runs added for the analysis of the Fermi level (methods run: r²SCAN) used 3.4 vCPU-hours.", "A calculation may also rest on runs that weren't added for it."]}}